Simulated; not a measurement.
{"formula": "Ca", "space_group": "Fm-3m", "property": "sound speeds, the Debye temperature, and rough estimates of the thermal conductivity", "method": {"name": "Christoffel's equation for sound, starting from the crystal as relaxed in r²SCAN", "program": "dft", "run_in": "r²SCAN", "by_quantity": ["Debye temperature, longitudinal speed of sound, transverse speed of sound: r²SCAN, from the elastic constants"], "in_general": "The elastic constants, from strained cells in the ground state's own method, give the speeds and the Debye temperature. Cahill's model gives the conductivity of a glass, and Slack's formula a rough one for the crystal, with no scattering calculated and the anharmonicity guessed from Poisson's ratio. In our test on 51 measured crystals, with r²SCAN's elastic constants, Slack's was typically off by a factor of 2.6, either way. The ground state's own program gives the stresses. Our own scripts fit the elastic constants to them, and apply the published formulas."}, "structure": {"cell": {"a": 5.568}, "sites": [["Ca", "4a", 0, 0, 0]], "relaxed_in": "r²SCAN", "starting_structure": "a measured one from the Crystallography Open Database"}, "values": {"longitudinal_sound_speed_of_a_polycrystal_in_km/s": 4.39, "shear_sound_speed_of_a_polycrystal_in_km/s": 2.41, "Debye_mean_of_the_sound_speeds_in_km/s": 2.58, "highest_sound_speed_in_any_direction_in_km/s": 5.06, "lowest_sound_speed_in_any_direction_in_km/s": 1.53, "acoustic_impedance_of_a_polycrystal_in_MRayl": 6.8, "Debye_temperature_from_the_elastic_constants_in_K": 219, "least_lattice_thermal_conductivity_at_300_K_by_Cahill's_model_in_W/(m_K)": 0.4, "lattice_thermal_conductivity_at_300_K_by_Slack's_formula_in_W/(m_K)": null}, "notes_on_the_results": {"notes": ["Sound, from the elastic constants by the DFT code's r²SCAN: in a polycrystal 4.39 km/s lengthwise and 2.41 in shear, from a bulk modulus of 17.7 GPa, a shear modulus of 9.0 GPa and a density of 1.54 g/cm³. Its acoustic impedance is 6.8 MRayl.", "The three waves' speeds in km/s are 3.82, 3.25 and 3.25 along a. Over all directions they range from 1.53 to 5.06.", "Debye temperature: 219 K, from a mean speed of 2.58 km/s, which is over the single crystal's directions and weights the slowest waves most.", "Cahill's model gives 0.40 W/(m K) at 300 K for the conductivity that its lattice would have as a glass, which is roughly the least that it could have.", "In r²SCAN it is a metal, whose electrons carry and scatter heat, so Slack's estimate is left out."]}, "run_times": {"this_calculation": ["r²SCAN relaxation in a fixed cell for the elastic constants, 2 runs (1 atom, 21×21×21 k-mesh, 1 step): 4 to 7 s each on 16 vCPUs (AMD EPYC)."]}}